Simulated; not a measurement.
{"formula": "CaPa2S6", "space_group": "P-31m", "property": "spin–orbit splittings at the band edges", "method": {"name": "r²SCAN with spin–orbit coupling", "program": "dft", "known_error": "In our tests on 11 semiconductors with no atom heavier than tellurium, r²SCAN's split-off energies were typically 5% under the measured ones (in Carrier and Wei, arXiv:cond-mat/0403409), while its gaps are usually too narrow, and its spin splittings have had only one test against measurement (Sakano et al., arXiv:1205.3005)."}, "notes": ["The bands, and so the gap, were made self-consistent with spin–orbit coupling, with no atom moved.", "The crystal has an inversion, which with time reversal keeps every level twofold, so no band's spins are split.", "Coordinates of k are in the reciprocal axes of the conventional cell.", "The remaining notes are on the crystal's structure and ground state.", "Few compounds of Pa have been made, so a missing competing phase is likelier than usual.", "The gap in r²SCAN+rVV10 is typically 20 to 30% too narrow, by our tests.", "With spin–orbit coupling a gap in r²SCAN+rVV10 is usually too narrow, so it needn't be nearer the real one than the gap without."], "values": {"r²SCAN_gap_without_the_coupling_eV": 2.0, "r²SCAN_gap_with_the_coupling_eV": 1.82, "valence_top_at": "A", "conduction_bottom_at": "near k = (0.17, 0.08, 0.5)", "valence_spin_splitting_meV": 0, "valence_spin_splitting_coefficient_α_eV_Å": 0, "conduction_spin_splitting_meV": 0, "conduction_spin_splitting_coefficient_α_eV_Å": 0}, "structure": {"cell": {"a": 6.893, "c": 5.887}, "sites": [["Ca", "1a", 0, 0, 0], ["Pa", "2d", "1/3", "2/3", 0.5], ["S", "6k", 0.3569, 0, 0.2583]], "relaxed_in": "r²SCAN+rVV10", "starting_structure": "a calculated one from the Alexandria database"}, "ground_state": {"method": "r²SCAN+rVV10", "program": "dft", "energy_above_hull_meV_per_atom": 58, "magnetic_order": "none"}, "notes_on_the_results": {"notes": ["Without the coupling, neither edge is a threefold level that lies clear of the other bands, so no split-off energy is given."]}, "run_times": {"this_property": ["r²SCAN single point, 2 runs (9 atoms): 8 s (192 k-points) and 10 s (4×4×4 k-mesh) on 4 vCPUs.", "r²SCAN single point with band energies, 2 runs (9 atoms, 4×4×4 k-mesh): 11 s (bands at 48 k-points) and 19 s (bands at 20 k-points) on 4 vCPUs.", "r²SCAN+SOC single point with band energies (9 atoms, 4×4×4 k-mesh, with a search for the band edges over many further k-points): 7 s on 16 vCPUs (AMD EPYC).", "Together these used 5.1 vCPU-minutes."]}}